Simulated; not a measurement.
{"formula": "Ba3IrC4", "space_group": "C2/m", "property": "Bader charges", "method": {"name": "r²SCAN, with Bader's analysis of the density", "program": "our DFT code", "known_error": "In our tests on over 100 crystals, our DFT code's and VASP's mean charges of an element differed by 0.01 e in the median, and by about 0.3 e at most, in perchlorates, where our DFT code's match a calculation with all the electrons."}, "notes": ["Sites are numbered by element in the order of the structure's list, and are given only where an element's atoms differ by 0.05 e or more.", "A Bader charge is not an oxidation state: in a salt it's usually smaller, and in an alloy it also counts how the atoms share the space.", "Our own script averages the atoms' charges, and gives any maximum of the density on a bond between two like atoms of a non-metal or metalloid to those atoms.", "Electrons between the atoms, as in an electride, count as an atom's unless the density has a maximum there.", "The values leave out spin–orbit coupling."], "values": {"mean_charges_e": {"Ba": 1.33, "Ir": -0.63, "C": -0.84}, "charges_of_unlike_sites_e": {"Ba1": 1.3, "Ba2": 1.35, "C1": -0.76, "C2": -0.93}, "mean_basin_volumes_Å3": {"Ba": 26.9, "Ir": 27.4, "C": 16.8}}, "structure": {"cell": {"a": 17.147, "b": 4.154, "c": 5.01, "beta": 100.4}, "sites": [["Ba", "2a", 0, 0, 0], ["Ba", "4i", 0.1689, 0, 0.706], ["Ir", "2d", 0, 0.5, 0.5], ["C", "4i", 0.3418, 0, 0.7746], ["C", "4i", 0.404, 0, 0.6637]], "relaxed_in": "r²SCAN", "starting_structure": "a calculated one from the Alexandria database"}, "ground_state": {"method": "r²SCAN", "program": "our DFT code", "energy_above_hull_meV_per_atom": 0, "magnetic_order": "none"}, "run_times": {"this_property": ["Our DFT code, r²SCAN single point with Bader charges (8 atoms, 576 k-points): 10 s on 16 vCPUs (AMD EPYC)."]}}